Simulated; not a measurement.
{"property": "how strain changes a hop's barrier", "host": "bixbyite Y2O3", "formula": "Y2O3", "defect": "an interstitial Mn", "symbol": "Mn_i", "method": "Plane-wave PAW DFT, in a supercell of 160 sites with one k-point away from Γ, Gaussian smearing of 0.01 eV and no symmetry, at 0 K and without vibrations, dispersion or spin–orbit coupling. The starts are the lowest form and the highest saddle of the lowest path for long-range travel that a search with elastic bands had found in r²SCAN, without strain and with an older build. r²SCAN relaxed the atoms to 0.005 eV/Å without strain, and to 0.01 at each strain of the series. The saddle, to twice those forces, came from a minimum-mode search that tested its curvature and order once but not its ends, and was mostly followed by relaxations across that mode and our own Newton steps along it. HSE06 and PBEsol each moved the atoms again, without strain. Each method has its own lattice and elastic constants, and its cutoff's middle is 570 eV in r²SCAN, 510 eV in HSE06 and 510 eV in PBEsol. Each relaxed cell was searched for lower electronic states, with an open shell's net spin held. A strained one starts from the unstrained structure and magnetic order, so another form may come lower under strain. Dipoles come from the stress less the perfect supercell's, averaged over the defect's own symmetry. Charged formation energies have Kumagai and Oba's correction, with r²SCAN's static permittivity and its slope in the strain. Their dipoles take the band edge's own slope, in place of the program's estimated offset. A barrier is a plain difference of energies.", "known_error": "This kind missed its check against measurements. The main methods missed five measured migration volumes, all small, by 93% of their mean size on average. Only one was in a host with a gap, germanium, where r²SCAN has the right sign but over twice the size. No saddle's anisotropy was checked. A migration volume can depend on the supercell's size, mostly in oxides and Ge. In r²SCAN a larger supercell changed 13 of 77 migration volumes by over 10% and 0.5 Å³, with a median of 19% among those. Ten of them were among the 32 in oxides, and two among the five in Ge.", "definitions": "Strain and stress are positive in tension. The conventional cell's a lies along x and its b in the plane of x and y, and tensors are listed as xx, yy, zz, yz, xz and xy. The elastic dipole is minus the formation energy's slope in the strain, with the atoms' chemical potentials fixed. The relaxation volume is that energy's slope in the pressure, where 1 Å³ is 6.24 meV/GPa. It's the crystal's change of volume at a fixed number of sites. An atom's listed neighbours are only its nearest, and may leave out bonds that are over about a tenth longer. A charged defect's values depend on where its electrons go, and have the Fermi level tied to the valence band's top unless they name the conduction band. Where a strain splits either edge, dipoles and slopes take its mean. The barrier is the saddle's energy over the lowest form's, which needn't lie beside it, and leaves out the defect's formation. The migration dipole is the saddle's less the mean over the lowest form's orientations, and a positive migration volume means that pressure raises the barrier. Under biaxial strain the crystal is a film on the named plane with a free face, and under uniaxial stress a bar along the named direction with free sides, both by linear elasticity. Slopes are for the printed orientation under each equivalent plane or direction. The series takes at each sign the one that lowers the energy most, as if the defect could turn, and does so for the form and the saddle separately, so it gives the easiest copy of this hop, which needn't be enough for long-range travel. The barrier's slopes hold only while a strain splits the lowest form's orientations by less than kT.", "notes": ["In the search its energy depended noticeably on the supercell's size.", "Another form lay within 0.15 eV of the lowest, and could fall below it under strain.", "This charge needn't be the stable one at a given Fermi level.", "All the methods share a supercell and k-point that needn't have the host's symmetry. Where an unpaired electron has nearly equal orbitals to choose from, that can pick one or turn the dipole.", "In r²SCAN the correction for the charge's images gives +3 Å³ of the relaxation volume of the saddle, which is less sure for that."], "host_crystal": {"space_group": "Ia-3", "a_b_c_Å": {"r²SCAN": [10.609, 10.609, 10.609], "HSE06": [10.587, 10.587, 10.587], "PBEsol": [10.544, 10.544, 10.544]}, "volume_per_atom_Å3": {"r²SCAN": 14.93, "HSE06": 14.83, "PBEsol": 14.65}, "bulk_modulus_GPa": {"r²SCAN": 149, "HSE06": 149, "PBEsol": 149}, "elastic_constants_in_r²SCAN_GPa": {"C11": 223, "C12": 112, "C44": 75}, "band_gap_eV": {"r²SCAN": 4.67, "HSE06": 5.69, "PBEsol": 4.12}, "gap_under_pressure_meV_per_GPa": {"r²SCAN": 27.2, "HSE06": 28.9, "PBEsol": 25.6}}, "lowest_form": {"charge": 3, "net_spin_μB": 4, "structure_in_r²SCAN": {"point_group_within_0.04_Å": "-1", "in_words": "One Mn lies between the sites, with 4 O at 1.95 Å and 2 O at 2.33 Å. The host's other largest moves are O by 0.44 Å, O by 0.44 Å, O by 0.43 Å and O by 0.43 Å. The largest moments, in μB, are 3.48 on Mn.", "nearest_atoms_Å": ["Mn 0.00 0.00 0.00", "O -1.13 0.86 1.34", "O 0.85 -1.31 1.17", "O 1.13 -0.86 -1.34", "O -0.85 1.31 -1.17", "O -1.56 -1.32 -1.11", "O 1.56 1.32 1.11"]}, "Bader_charges_and_volumes_in_r²SCAN": "Mn +1.61 e and 8.4 Å³; the perfect host's O -1.47 e and 16.2 Å³; the perfect host's Y +2.21 e and 12.9 Å³", "elastic_dipole_eV": {"r²SCAN": [11.1, 12.0, 14.3, -0.4, -0.7, 4.0], "HSE06": [11.5, 12.5, 14.8, -0.5, -0.8, 3.5], "PBEsol": [11.1, 11.9, 14.2, -0.1, -0.5, 4.1]}, "relaxation_volume_Å3": {"r²SCAN": 13.4, "HSE06": 13.9, "PBEsol": 13.4}, "relaxation_volume_with_the_Fermi_level_at_the_conduction_band_Å3": {"r²SCAN": 26.5, "HSE06": 27.8, "PBEsol": 25.7}}, "saddle": {"charge": 3, "net_spin_μB": 4, "structure_in_r²SCAN": {"point_group_within_0.04_Å": "1", "in_words": "One Mn lies between the sites, with 3 O at 1.83 to 1.96 Å and 1 O at 2.16 Å. One Y lies between the sites, with 4 O at 2.13 to 2.25 Å, 1 O at 2.50 Å and 1 Mn at 2.79 Å. A site of Y, which in the perfect crystal has 6 neighbours at a mean 2.28 Å, is empty, with 1 O at 1.65 Å, 1 O at 1.86 Å, 2 O at 2.31 to 2.41 Å and 2 O at 2.60 to 2.64 Å from its middle. The host's other largest moves are O by 0.72 Å, O by 0.65 Å, O by 0.45 Å and O by 0.43 Å. The largest moments, in μB, are 3.53 on Mn.", "nearest_atoms_Å": ["Y -0.44 -0.48 1.19", "Mn 0.38 0.43 -1.31", "O 1.08 1.14 0.79", "O -1.07 1.54 -1.40", "O -1.05 -1.10 -0.84", "O 1.60 -0.99 -1.25", "O 0.95 1.16 -3.04", "O 1.29 -1.57 1.81", "O -1.68 1.24 1.65", "O -0.95 -1.23 3.52"]}, "Bader_charges_and_volumes_in_r²SCAN": "Mn +1.63 e and 9.4 Å³; Y +2.11 e and 13.1 Å³", "elastic_dipole_eV": {"r²SCAN": [10.4, 15.0, 0.5, -2.5, -6.0, -7.2], "HSE06": [10.9, 15.6, 0.8, -2.8, -6.8, -6.9], "PBEsol": [10.2, 14.7, 0.9, -2.5, -5.7, -7.0]}, "relaxation_volume_Å3": {"r²SCAN": 9.3, "HSE06": 9.8, "PBEsol": 9.3}, "relaxation_volume_with_the_Fermi_level_at_the_conduction_band_Å3": {"r²SCAN": 22.3, "HSE06": 23.7, "PBEsol": 21.5}}, "hop": {"largest_moves_between_its_ends": "Mn by (-1.3, -1.4, -1.2) Å", "barrier_eV": {"r²SCAN": 1.04, "HSE06": 1.11, "PBEsol": 1.06}, "migration_dipole_eV": {"r²SCAN": [-2.1, 2.5, -11.9, -2.5, -6.0, -7.2], "HSE06": [-2.1, 2.7, -12.1, -2.8, -6.8, -6.9], "PBEsol": [-2.2, 2.2, -11.6, -2.5, -5.7, -7.0]}, "migration_volume_Å3": {"r²SCAN": -4.1, "HSE06": -4.1, "PBEsol": -4.2}, "slopes_of_the_barrier": {"meV_per_%_of_biaxial_strain": {"(0 0 1)": {"r²SCAN": -124, "HSE06": -125, "PBEsol": -118}, "(0 1 0)": {"r²SCAN": 165, "HSE06": 168, "PBEsol": 161}, "(1 0 0)": {"r²SCAN": 74, "HSE06": 74, "PBEsol": 70}}, "meV_per_%_of_strain_under_uniaxial_stress": {"[1 1 0]": {"r²SCAN": 37, "HSE06": 33, "PBEsol": 37}, "[1 -1 0]": {"r²SCAN": -136, "HSE06": -133, "PBEsol": -132}, "[1 0 -1]": {"r²SCAN": -6, "HSE06": -14, "PBEsol": -4}, "[1 0 1]": {"r²SCAN": 138, "HSE06": 149, "PBEsol": 133}, "[0 1 -1]": {"r²SCAN": 0, "HSE06": -3, "PBEsol": -2}, "[0 1 1]": {"r²SCAN": 59, "HSE06": 63, "PBEsol": 58}}}, "classical_rates_with_an_assumed_prefactor_of_1e13_per_s": {"at_400_°C": {"log10_of_hops_per_s": {"r²SCAN": 5.2, "HSE06": 4.7, "PBEsol": 5.1}, "factor_at_1_GPa_of_pressure": {"r²SCAN": 1.6, "HSE06": 1.6, "PBEsol": 1.6}, "range_of_the_methods_in_decades": 0.5}}}, "agreement_of_the_methods": "Each of the defect's volumes and slopes has 3 methods. Of the 13 that aren't close to zero, they agree on every sign, and their range is a median 5% of the largest size.", "series_in_r²SCAN": {"hydrostatic_pressure": {"volume_change_%": [-1.5, 0.0, 1.5], "pressure_GPa": [2.31, 0.0, -2.16], "lowest_form": {"mean_distance_from_Mn_to_its_4_nearest_O_Å": [1.952, 1.952, 1.95]}, "saddle": {"mean_distance_from_Mn_to_its_3_nearest_O_Å": [1.881, 1.886, 1.892]}, "barrier_eV": [0.983, 1.04, 1.097]}, "biaxial_strain_on_(0 0 1)_unless_another_is_named": {"strain_%": [-2.0, -1.0, 0.0, 1.0, 2.0], "stress_GPa": [-4.7, -2.29, 0.0, 2.16, 4.2], "volume_change_per_unit_strain": 0.99, "lowest_form": {"plane": ["(0 0 1)", "(0 0 1)", null, "(1 0 0)", "(1 0 0)"], "mean_distance_from_Mn_to_its_4_nearest_O_Å": [1.947, 1.949, 1.952, 1.948, 1.944]}, "saddle": {"plane": ["(0 1 0)", "(0 1 0)", null, "(0 0 1)", "(0 0 1)"], "mean_distance_from_Mn_to_its_3_nearest_O_Å": [1.88, 1.884, 1.886, 1.891, 1.898]}, "barrier_eV": [0.769, 0.908, 1.04, 0.938, 0.828]}, "uniaxial_stress_along_[1 1 0]_unless_another_is_named": {"strain_%": [-1.0, 0.0, 1.0], "stress_GPa": [-1.81, 0.0, 1.76], "volume_change_per_unit_strain": 0.4, "lowest_form": {"direction": ["[1 -1 0]", null, "[1 1 0]"], "mean_distance_from_Mn_to_its_4_nearest_O_Å": [1.949, 1.952, 1.951]}, "saddle": {"direction": ["[1 0 1]", null, "[1 -1 0]"], "mean_distance_from_Mn_to_its_3_nearest_O_Å": [1.886, 1.886, 1.89]}, "barrier_eV": [0.963, 1.04, 0.939]}}, "run_times": ["r²SCAN relaxation and search for lower states of the perfect supercell, in the DFT code (160 atoms): 117 s on 16 vCPUs (AMD EPYC).", "r²SCAN relaxation and search for lower states, in the DFT code (161 atoms): 288 s on 16 vCPUs (Intel Xeon 6975P-C).", "r²SCAN relaxations and searches for lower states under strain of the perfect supercell, in the DFT code, 7 runs (160 atoms): 205 to 550 s each on 16 vCPUs (AMD EPYC).", "r²SCAN relaxations and searches for lower states under strain, in the DFT code (161 atoms): 1,906 s on 16 vCPUs (Intel Xeon 6975P-C).", "r²SCAN saddle search and search for lower states, in the DFT code (161 atoms): 1,609 s on 16 vCPUs (AMD EPYC 9755).", "r²SCAN saddle searches and searches for lower states under strain, in the DFT code (161 atoms): 2,855 s on 16 vCPUs (Intel Xeon 6975P-C).", "HSE06 relaxation and search for lower states of the perfect supercell, in the DFT code (160 atoms): 39 s on one H200.", "HSE06 relaxation and search for lower states, in the DFT code (161 atoms): 61 s on one H100.", "HSE06 saddle search and search for lower states, in the DFT code (161 atoms): 65 s on one H100.", "PBEsol relaxation and search for lower states of the perfect supercell, in the DFT code (160 atoms): 136 s on 8 vCPUs (AMD EPYC).", "PBEsol relaxation and search for lower states, in the DFT code (161 atoms): 351 s on 8 vCPUs (AMD EPYC 9755).", "PBEsol saddle search and search for lower states, in the DFT code (161 atoms): 615 s on 8 vCPUs (AMD EPYC 9755)."]}